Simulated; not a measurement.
{"property": "hyperfine couplings of a paramagnetic defect, as ESR and ENDOR would see them", "host": "monoclinic HfO₂", "formula": "HfO2", "defect": "Si on a site of Hf next to Zr on a site of Hf", "symbol": "Si_Hf–Zr_Hf", "charge": 1, "spin_S": "1/2", "method": "Every coupling is calculated by DFT, and not measured, in the plane-wave PAW program VASP 6.6.1 (a patched build), with the tensors as in Szász, Hornos, Marsman and Gali (Phys. Rev. B 88, 075202). Each is under its method's name: the screened hybrid HSE06; DD-PBE0, an unscreened hybrid with a share of 1/ε∞ = 0.22 of exact exchange (with ε∞ from r²SCAN in our DFT code); the meta-GGA r²SCAN; or the GGA PBEsol. With less exact exchange a trapped carrier tends to spread further. The cell has 144 sites, on r²SCAN's lattice from our DFT code, with the Γ point alone, a cutoff of 400 eV and the PAW files Hf_sv, O, Si_GW and Zr_sv_GW. The starting structure and the spin came from an earlier search over sites, shapes and spins, in r²SCAN and HSE06 in our DFT code. HSE06 relaxed it at that spin, aiming at forces under 0.05 eV/Å. Each method was then made self-consistent at that one structure and spin, from HSE06's orbitals. The contact term includes VASP's perturbative term for the core's polarisation at O, which VASP finds with a GGA's potential in every method. It leaves out the frozen core's polarisation at Hf, Si and Zr. No quadrupole coupling is given for Hf, as the field gradient there depends too much on the PAW file or on spin–orbit coupling. The calculation is scalar-relativistic, with no spin–orbit coupling, and so has no g shift and no orbital term. It has no vibrations either. Nuclear spins, moments and abundances are from EasySpin's table, after Stone (IAEA INDC(NDS)-0658 and 0650).", "lab_check": "For nuclei other than transition-metal guests' own, the method passed its check against 73 measured couplings of 45 centres: HSE06's median error in a coupling's size was 7%, with 65 within 30%. DD-PBE0's was 7%, r²SCAN's 10% and PBEsol's 19%. HSE06's median error in 16 measured quadrupole couplings' sizes was 8%, and 58 of 71 centres had the point group of their source's model. Signs weren't checked, and many of the measured values were read from abstracts or from others' tables. Another 8 measured centres have no finished calculation.", "known_error": "In tests in HSE06 on a few centres, the largest coupling of the atom with the most spin changed by up to 7% in a cell twice as large (5 centres, in SiC, AlN, Si₃N₄ and HfO₂), by up to 3% with a higher cutoff and finer grids (9 centres), and by under 1% when relaxed further (10). In the first two of those tests, weaker couplings changed by up to 11% and 6%. All of those were at the Γ point. For five more centres in smaller cells of InGaZnO₄, In₂O₃ and ZnO, three of them at a mean-value point, the higher cutoff and finer grids changed none by over 4%. In narrower gaps the spin reaches further, and the errors are larger: for Se⁺ in Si, in PBEsol, 512 sites on a mesh changed the nearest Si's coupling by about 20%, and a weaker one by over a factor of two. Each PAW file was tested on a few small radicals or free ions, against all-electron X2C in PySCF in the same functional, with the coupling's operator by our own code. Each isotope below has VASP's error in a for the worst test with s-like spin, and for the worst with pure p or d spin, whose a comes from polarisation alone, where there was such a test. Those errors are percentages of the all-electron HSE06 value, and a positive one lies on the side away from zero. With p or d spin, much of r²SCAN's and PBEsol's difference from HSE06 in a is this error in the core's treatment, so b and the atoms' spins compare the functionals more fairly. The field gradients weren't tested in that way. Quadrupole couplings of B, Zn, Ga, Ge and In may be somewhat off. Searching 61 defects again, with three times the random moves, found a lower state at 7 of their 183 stable charges (4%).", "definitions": "Couplings are for H = S·A·I, with the state's whole spin S, and include the sign of the isotope's magnetic moment. The isotropic part a is the contact term. The axial part b is half of the dipolar principal value of largest size, so an axial tensor has a + 2b along its axis and a − b across it. At g = 2, 28.0 MHz splits a line by 1 mT. Vzz is the electric field gradient's principal value of largest size, and η is |Vxx − Vyy|/|Vzz|. In the methods other than HSE06, b and Vzz are from the principal values whose axes lie nearest to HSE06's. An atom's spin is the net spin, in electrons, of all the space that is nearer to it than to any other atom, so a vacancy's is shared among its neighbours. The parts by angular momentum are those within its PAW sphere, which misses much of a diffuse orbital and can take in some of a neighbour's. Places are in Å from the defect's middle. They and the axes are in the Cartesian frame of the primitive cell below. A small v is a vacancy.", "notes": ["A small a of Zr is rough, and wasn't used in finding the point group. The couplings were calculated with VASP's fine grid doubled. "], "structure_in_HSE06": {"in_words": "One Si lies 0.36 Å from a 7-fold site of Hf, with 5 O at 1.70 to 1.89 Å. One Zr lies on a 7-fold site of Hf, with 7 O at 2.01 to 2.52 Å. Those two atoms are 3.71 Å apart. Of the host's other atoms, these have drawn apart: Hf–O from 2.24 to 3.05 Å.", "atoms_as_element_x_y_z_spin": ["Si 1.24 1.35 0.27 -0.01", "Zr -1.24 -1.35 -0.27 0.00", "O 2.01 2.61 -0.59 0.00", "O 1.74 1.83 1.88 0.00", "O 2.56 0.20 0.37 0.01", "O 0.37 0.45 -0.99 0.45", "O -0.32 2.21 0.88 0.00", "O -2.46 0.10 0.40 0.00", "O -2.94 -2.46 -0.60 0.00", "O -1.87 -0.73 -2.19 0.00", "O -0.17 -0.46 1.38 0.01", "O -0.59 -2.93 1.06 0.00", "O -0.11 -2.85 -1.58 0.00", "O -0.33 2.36 -1.75 0.50"]}, "spin_on_all_atoms_by_element": {"HSE06": {"Hf": -0.02, "O": 1.03, "Si": -0.01, "Zr": 0.0}, "DD-PBE0": {"Hf": -0.02, "O": 1.03, "Si": -0.01, "Zr": 0.0}, "r²SCAN": {"Hf": -0.02, "O": 1.03, "Si": -0.01, "Zr": 0.0}, "PBEsol": {"Hf": -0.01, "O": 1.01, "Si": -0.01, "Zr": 0.0}}, "isotopes": {"²⁹Si": {"I": "1/2", "γ/2π_MHz/T": -8.465, "natural_abundance_percent": 4.6832, "tests_on_radicals": {"with s-like spin": {"all_electron_a_in_HSE06_MHz": -416, "VASP's_error_percent": {"HSE06": 1, "r²SCAN": -5, "PBEsol": 2}}, "with pure p spin": {"all_electron_a_in_HSE06_MHz": -145, "VASP's_error_percent": {"HSE06": 3, "r²SCAN": -15, "PBEsol": 8}}, "VASP's_error_in_b_in_HSE06_percent": -1}}, "⁹¹Zr": {"I": "5/2", "γ/2π_MHz/T": -3.975, "Q_barn": -0.176, "natural_abundance_percent": 11.22, "tests_on_radicals": {"with pure d spin": {"all_electron_a_in_HSE06_MHz": 241, "VASP's_error_percent": {"HSE06": 16, "r²SCAN": 58}}, "with s-like spin": {"all_electron_a_in_HSE06_MHz": -255, "VASP's_error_percent": {"HSE06": -12, "r²SCAN": -9, "PBEsol": -10}}, "VASP's_error_in_b_in_HSE06_percent": 0}}, "¹⁷O": {"I": "5/2", "γ/2π_MHz/T": -5.774, "Q_barn": -0.0256, "natural_abundance_percent": 0.038, "tests_on_radicals": {"with s-like spin": {"all_electron_a_in_HSE06_MHz": -275, "VASP's_error_percent": {"HSE06": 3, "r²SCAN": 15, "PBEsol": 6}}, "with pure p spin": {"all_electron_a_in_HSE06_MHz": -58.8, "VASP's_error_percent": {"HSE06": 5, "r²SCAN": 69, "PBEsol": 19}}, "VASP's_error_in_b_in_HSE06_percent": 2}}, "¹⁷⁷Hf": {"I": "7/2", "γ/2π_MHz/T": 1.728, "Q_barn": 3.37, "natural_abundance_percent": 18.6, "tests_on_radicals": {"with pure d spin": "none", "with s-like spin": {"all_electron_a_in_HSE06_MHz": 511, "VASP's_error_percent": {"HSE06": 10, "r²SCAN": 10, "PBEsol": 12}}, "VASP's_error_in_b_in_HSE06_percent": -7}}}, "about_the_shells": "No symmetry was imposed on the runs. The approximate point group has those of the crystal's operations that keep the nearby atoms within 0.07 Å (0.2 Å in a flexible network, if its bonds match), and the main spins and their couplings within 15%, in HSE06 or on a mesh if one was run. Spins and tensors are averaged over it, since the supercell and its k-point often have less symmetry than the defect. Where they split like nuclei by more than that, the group found is too low. A shell is the nuclei of one element that lie about as far from the defect's middle and whose principal values match within about 5% of the largest, by symmetry or by chance. Its values are their mean, and its place, neighbours and axis are those of one of them. Only the defect's own atoms, those with the most spin and the most strongly coupled are given, and none that lies nearly as close to the defect's image in the next cell. The values are for one frozen structure, whose spin can be gathered on fewer atoms than ESR finds. A real centre that hops or tunnels between like distortions shows their average, and one on another of the host's sites may differ.", "approximate_point_group": "C1", "shells": [{"nucleus": "²⁹Si", "count": 1, "role": "the defect's own", "place_Å": "1.24 1.35 0.27", "from_the_nearest_atom_with_the_most_spin_Å": 2.76, "neighbours": "5 O at 1.70 to 1.89 Å", "spin_on_each_atom": {"HSE06": -0.007, "DD-PBE0": -0.007, "r²SCAN": -0.007, "PBEsol": -0.005}, "spin_in_its_sphere_in_HSE06": {"s": -0.002, "p": -0.004, "d": -0.001}, "isotropic_a_MHz": {"HSE06": 16.1, "DD-PBE0": 15.7, "r²SCAN": 16.9, "PBEsol": 14.3}, "axial_b_MHz": {"HSE06": -0.5, "DD-PBE0": -0.51, "r²SCAN": -0.49, "PBEsol": -0.48}, "principal_values_in_HSE06_MHz": [16.8, 16.4, 15.1], "axis_of_b_in_HSE06": "0.50 -0.10 0.86"}, {"nucleus": "⁹¹Zr", "count": 1, "role": "the defect's own", "place_Å": "-1.24 -1.35 -0.27", "from_the_nearest_atom_with_the_most_spin_Å": 4.1, "neighbours": "7 O at 2.01 to 2.52 Å", "spin_on_each_atom": {"HSE06": 0.0, "DD-PBE0": 0.0, "r²SCAN": 0.0, "PBEsol": 0.001}, "spin_in_its_sphere_in_HSE06": {"d": -0.001}, "isotropic_a_MHz": {"HSE06": 0.21, "DD-PBE0": 0.12, "r²SCAN": 0.4, "PBEsol": -0.62}, "axial_b_MHz": {"HSE06": -0.63, "DD-PBE0": -0.65, "r²SCAN": -0.63, "PBEsol": -0.69}, "principal_values_in_HSE06_MHz": [-1.05, 0.88, 0.81], "axis_of_b_in_HSE06": "0.78 0.51 -0.37", "quadrupole_coupling_eQVzz/h_MHz": {"HSE06": -64.7, "DD-PBE0": -64.5, "r²SCAN": -63.9, "PBEsol": -62.0}, "η_in_HSE06": 0.29}, {"nucleus": "¹⁷O", "count": 1, "role": "the one with the most spin in HSE06", "place_Å": "-0.33 2.36 -1.75", "neighbours": "3 Hf at 2.07 to 2.18 Å and 1 O at 2.18 Å", "spin_on_each_atom": {"HSE06": 0.498, "DD-PBE0": 0.494, "r²SCAN": 0.478, "PBEsol": 0.442}, "spin_in_its_sphere_in_HSE06": {"s": 0.012, "p": 0.428}, "isotropic_a_MHz": {"HSE06": -73.8, "DD-PBE0": -69.9, "r²SCAN": -93.7, "PBEsol": -48.2}, "core's_part_of_a_in_HSE06_MHz": 69.6, "axial_b_MHz": {"HSE06": -81.3, "DD-PBE0": -80.6, "r²SCAN": -78.0, "PBEsol": -70.0}, "principal_values_in_HSE06_MHz": [-236, 7.9, 7.28], "axis_of_b_in_HSE06": "-0.39 0.73 -0.56", "quadrupole_coupling_eQVzz/h_MHz": {"HSE06": -7.32, "DD-PBE0": -7.25, "r²SCAN": -6.81, "PBEsol": -6.02}, "η_in_HSE06": 0.04}, {"nucleus": "¹⁷O", "count": 1, "place_Å": "0.37 0.45 -0.99", "from_the_nearest_atom_with_the_most_spin_Å": 2.18, "neighbours": "1 Si at 1.78 Å, 1 Hf at 2.39 Å and 1 Zr at 2.52 Å", "spin_on_each_atom": {"HSE06": 0.454, "DD-PBE0": 0.45, "r²SCAN": 0.434, "PBEsol": 0.409}, "spin_in_its_sphere_in_HSE06": {"s": 0.011, "p": 0.387}, "isotropic_a_MHz": {"HSE06": -61.6, "DD-PBE0": -58.1, "r²SCAN": -79.4, "PBEsol": -39.8}, "core's_part_of_a_in_HSE06_MHz": 63.3, "axial_b_MHz": {"HSE06": -73.5, "DD-PBE0": -72.9, "r²SCAN": -70.0, "PBEsol": -63.6}, "principal_values_in_HSE06_MHz": [-209, 12.0, 11.7], "axis_of_b_in_HSE06": "-0.42 0.83 -0.36", "quadrupole_coupling_eQVzz/h_MHz": {"HSE06": 7.42, "DD-PBE0": 7.35, "r²SCAN": 6.96, "PBEsol": 6.54}, "η_in_HSE06": 0.59}, {"nucleus": "¹⁷⁷Hf", "count": 1, "place_Å": "-0.85 0.81 -3.02", "from_the_nearest_atom_with_the_most_spin_Å": 2.07, "neighbours": "7 O at 2.02 to 2.39 Å", "spin_on_each_atom": {"HSE06": -0.015, "DD-PBE0": -0.014, "r²SCAN": -0.013, "PBEsol": -0.009}, "spin_in_its_sphere_in_HSE06": {"s": -0.001, "p": -0.001, "d": -0.014}, "isotropic_a_MHz": {"HSE06": -22.9, "DD-PBE0": -22.0, "r²SCAN": -19.8, "PBEsol": -15.6}, "axial_b_MHz": {"HSE06": -0.99, "DD-PBE0": -0.94, "r²SCAN": -0.87, "PBEsol": -0.63}, "principal_values_in_HSE06_MHz": [-24.9, -22.3, -21.5], "axis_of_b_in_HSE06": "0.41 0.28 0.87"}, {"nucleus": "¹⁷O", "count": 1, "place_Å": "-1.99 4.45 -2.23", "from_the_nearest_atom_with_the_most_spin_Å": 2.7, "neighbours": "3 Hf at 2.04 to 2.14 Å", "spin_on_each_atom": {"HSE06": 0.029, "DD-PBE0": 0.03, "r²SCAN": 0.039, "PBEsol": 0.049}, "spin_in_its_sphere_in_HSE06": {"s": 0.001, "p": 0.026}, "isotropic_a_MHz": {"HSE06": -5.64, "DD-PBE0": -5.48, "r²SCAN": -7.93, "PBEsol": -4.74}, "core's_part_of_a_in_HSE06_MHz": 4.25, "axial_b_MHz": {"HSE06": -5.21, "DD-PBE0": -5.37, "r²SCAN": -6.73, "PBEsol": -7.69}, "principal_values_in_HSE06_MHz": [-16.1, -0.5, -0.35], "axis_of_b_in_HSE06": "-0.65 0.76 0.02", "quadrupole_coupling_eQVzz/h_MHz": {"HSE06": 0.62, "DD-PBE0": 0.57, "r²SCAN": 0.38, "PBEsol": 0.42}, "η_in_HSE06": 0.79}, {"nucleus": "¹⁷⁷Hf", "count": 1, "place_Å": "1.40 3.34 -2.55", "from_the_nearest_atom_with_the_most_spin_Å": 2.15, "neighbours": "7 O at 2.02 to 2.27 Å", "spin_on_each_atom": {"HSE06": -0.003, "DD-PBE0": -0.002, "r²SCAN": -0.003, "PBEsol": -0.001}, "spin_in_its_sphere_in_HSE06": {"d": -0.004}, "isotropic_a_MHz": {"HSE06": -8.12, "DD-PBE0": -7.83, "r²SCAN": -8.59, "PBEsol": -6.81}, "axial_b_MHz": {"HSE06": 0.69, "DD-PBE0": 0.69, "r²SCAN": 0.68, "PBEsol": 0.69}, "principal_values_in_HSE06_MHz": [-9.16, -8.46, -6.75], "axis_of_b_in_HSE06": "0.93 -0.35 -0.05"}, {"nucleus": "¹⁷⁷Hf", "count": 1, "place_Å": "-1.23 3.77 -0.34", "from_the_nearest_atom_with_the_most_spin_Å": 2.18, "neighbours": "7 O at 2.05 to 2.23 Å", "spin_on_each_atom": {"HSE06": -0.005, "DD-PBE0": -0.005, "r²SCAN": -0.005, "PBEsol": -0.004}, "spin_in_its_sphere_in_HSE06": {"d": -0.005}, "isotropic_a_MHz": {"HSE06": -8.71, "DD-PBE0": -8.51, "r²SCAN": -9.61, "PBEsol": -7.99}, "axial_b_MHz": {"HSE06": 0.27, "DD-PBE0": 0.27, "r²SCAN": 0.33, "PBEsol": 0.39}, "principal_values_in_HSE06_MHz": [-9.09, -8.86, -8.17], "axis_of_b_in_HSE06": "0.56 0.83 0.02"}], "agreement_between_methods": {"about": "Each is against HSE06. The overlap is 1 − Σ|s − s′|/Σ(|s| + |s′|) over all atoms, and is 1 where their spins are the same. The counts and the mean are over the shells above that have a principal value of 5 MHz or more in HSE06, and the mean is of the changes' sizes, in the principal value whose axis lies nearest to that of HSE06's largest. DD-PBE0 has nearly HSE06's share of exact exchange in this host, so their agreement is little test.", "DD-PBE0": {"overlap_of_the_atoms'_spins": 0.99, "shells_with_the_same_sign_of_a": "7 of 7", "same_strongest_shell": true, "mean_change_in_the_largest_principal_value_percent": 3}, "r²SCAN": {"overlap_of_the_atoms'_spins": 0.96, "shells_with_the_same_sign_of_a": "7 of 7", "same_strongest_shell": true, "mean_change_in_the_largest_principal_value_percent": 11}, "PBEsol": {"overlap_of_the_atoms'_spins": 0.91, "shells_with_the_same_sign_of_a": "7 of 7", "same_strongest_shell": true, "mean_change_in_the_largest_principal_value_percent": 18}}, "host_crystal": {"space_group": "P2_1/c", "primitive_cell_Å": ["5.1136 0.0000 -0.0068", "0.0000 5.1816 0.0000", "-0.8647 0.0000 5.2237"], "supercell_matrix": [[-1, 2, -1], [1, 2, 1], [2, -1, -1]], "nearest_image_Å": 12.4}, "run_times": ["a rough start in PBEsol or PBEsol+U, an HSE06 relaxation, and the couplings in HSE06 and then in the three other methods, in VASP (144 atoms): 7,343 s on 16 vCPUs (Intel Xeon)."]}